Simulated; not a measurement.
{"step": "SiI3CH2CHCH2* → SiI2CH2CHCH2* + I*", "face": "PtSi(011)", "about": "Part of a network of reactions for the thermal atomic layer deposition of PtSi on itself. The slab was cut from the crystal at rev-vdW-DF2's lattice (a = 5.657, b = 3.626, c = 5.967 Å), and is 8.2 Å thick, with its lowest 50% of atoms held and Si outermost. In rev-vdW-DF2 it had the lowest surface energy of 37 endings of 9 low-index faces that aren't polar, each in its smallest cell, at chemical potentials midway between those of the film's equilibria with its two neighbouring solids. In rev-vdW-DF2's tests of this slab with Cl, CO and an adatom, a finer k-mesh than the energies' moved an energy of adsorption by up to 0.02 eV (1.4%), and more held layers by 0.11 eV (9.7%), where the percentages are of those energies' mean size.", "method": "Plane-wave PAW DFT in our DFT code. rev-vdW-DF2 made the structures and vibrations, from starts that learned potentials proposed, and r²SCAN+rVV10, optB88-vdW and RPBE are single points on those structures. optB88-vdW is close kin to rev-vdW-DF2, so their agreement shows little, and RPBE has no dispersion, so it binds large fragments too weakly. A star marks what is adsorbed. Each fragment is alone in its cell on a clean face, where a film that grows is crowded and rough. Energies are electronic, with no zero-point energy unless they say so. The slab is Pt48Si48, with its lowest 48 atoms held, in a cell of 1.58 nm² by 27.5 Å, with a dipole correction. Its k-mesh is 2×2 shifted for structures and 2×2 shifted for energies, which are extrapolated from a Gaussian smearing of 0.2 eV. Each energy had a search for lower electronic states. rev-vdW-DF2's also tested for a magnet, and the other methods have spin only where it found one. Wavenumbers are with the slab held still, so by the reduced mass the stretch of a bond to one of its atoms is too low, by up to about half where that atom is much the lighter. Reactants and products are each at their lowest found, and apart, from runs that aren't among those timed here. For a metal complex that any cycle doses, a whole silane, H2, O2, O3 and N2O, that is only among the forms in which it lands from the gas. Free molecules and solids were relaxed in rev-vdW-DF2 too, in cells and meshes of their own, and each method has one cutoff for them and the slab. Atoms count as bonded within 1.22 times the sum of their covalent radii plus 0.1 Å, and hollows of different stacking aren't told apart.", "search": "The learned potential PET-MAD began 18 scans and 40 guesses with the bonds half made, and refined the lowest, which it also tried at 24 other places. Another learned potential climbed from 32 copies of the lowest tops. DFT tried 4 of the lowest paths, and a lower one may exist. Moves between sites and conformers are taken to be faster than the step. One calculator jumped between all these structures, which is the likely cause of any warning on its trajectory's energy.", "known_errors": ["Against 15 barriers of small molecules on Ru, Rh, Ir and NiAl, derived from measurements (three are those of functionals that match molecular beams, one of them RPBE), the mean absolute error was 0.41 eV (46% of the mean size) in rev-vdW-DF2, 0.50 (55%) in r²SCAN+rVV10, 0.35 (39%) in optB88-vdW and 0.16 (18%) in RPBE. On average rev-vdW-DF2 put the 7 from the gas 0.56 eV (77%) too low, the 5 splittings on the surface 0.29 eV (31%) too low and the 3 recombinations 0.28 eV (22%) too high. In rev-vdW-DF2, 29 differences between them of over 0.2 eV (0.87 on average) were 58% off, and 86% had the right sign. So rev-vdW-DF2 missed our pass mark (0.2 eV and 25%, with differences under 50% off and 85% right in sign). RPBE met it. Trends between faces are barely tested. No measured case had a halogen, a precursor or a large ligand, or was on Mo or a silicide.", "A random 162 steps were searched again on PET-MAD alone, about three times as hard and from another seed. In rev-vdW-DF2 its top was over 0.1 eV lower (about 14% of a typical barrier) in 24, and that much higher in 11. Only 10 of the lower ones were converged saddles that lead to the products, and those were at most 0.5 eV lower.", "As a test of the program alone, VASP made r²SCAN+rVV10 single points on the same structures for 1099 steps of smaller fragments without spin. Its barriers differed from our DFT code's by a mean 0.004 eV (0.6% of their mean size), and by at most 0.03."], "outcome": "The top is a saddle that was converged on DFT's forces, with a negative curvature along its mode. DFT relaxations from its two sides gave the structures before and after it. Those could stop at 0.05 eV/Å, so either may be a shelf and no true minimum.", "top_above_the_reactants_eV": {"rev-vdW-DF2": 0.34, "r²SCAN+rVV10": 0.3, "optB88-vdW": 0.37, "RPBE": 0.44, "range": "0.14 eV, 39% of their mean size (0.07 eV without RPBE)"}, "top_above_the_free_molecule_eV": {"rev-vdW-DF2": -1.69, "r²SCAN+rVV10": -2.09, "optB88-vdW": -1.71, "RPBE": -0.13, "range": "1.96 eV, 140% of their mean size (0.40 eV without RPBE)", "signs": "agree"}, "reaction_energy_eV": {"rev-vdW-DF2": -1.45, "r²SCAN+rVV10": -1.65, "optB88-vdW": -1.34, "RPBE": -1.25, "range": "0.40 eV, 28% of their mean size (0.31 eV without RPBE)", "signs": "agree"}, "rates": {"about": "By transition-state theory, at kT/h over the highest in free energy of the top and the two sides, with no tunnelling, diffusion or count of equivalent paths. Where two fragments meet, a constant is per site, and is to be multiplied by both coverages. The adsorbate's atoms vibrate harmonically on a rigid slab, with imaginary modes and those under 50 cm⁻¹ raised to that, which understates the entropy of what is loosely bound.", "°C": [200, 300, 400], "forward": {"rev-vdW-DF2_zero_point_change_to_the_top_eV": -0.02, "rev-vdW-DF2_prefactor_over_the_top_at_300_°C_per_s": "3.5e+12", "log10_rate_constant_per_s": {"rev-vdW-DF2": [9.2, 9.8, 10.2], "r²SCAN+rVV10": [9.6, 10.2, 10.5], "optB88-vdW": [8.8, 9.5, 10.0], "RPBE": [8.1, 8.9, 9.5], "range": [1.5, 1.3, 1.0], "range_without_RPBE": [0.8, 0.7, 0.5]}}, "backward": {"rev-vdW-DF2_zero_point_change_to_the_top_eV": -0.01, "rev-vdW-DF2_prefactor_over_the_top_at_300_°C_per_s": "4.5e+12", "log10_rate_constant_per_s": {"rev-vdW-DF2": [-6.2, -2.9, -0.6], "r²SCAN+rVV10": [-7.9, -4.3, -1.7], "optB88-vdW": [-5.4, -2.2, 0.0], "RPBE": [-5.1, -2.0, 0.2], "range": [2.8, 2.3, 1.9], "range_without_RPBE": [2.5, 2.1, 1.7]}}, "from_the_gas": {"about": "Of an ideal gas that is trapped at every collision, and then either leaves or takes this step, on 15 sites a nm².", "collisions_per_site_and_s_at_10_Pa": [3800.0, 3500.0, 3200.0], "log10_chance_per_collision": {"rev-vdW-DF2": [0.0, 0.0, 0.0], "r²SCAN+rVV10": [0.0, 0.0, 0.0], "optB88-vdW": [0.0, 0.0, 0.0], "RPBE": [-6.6, -6.8, -6.8], "range": [6.6, 6.8, 6.8], "range_without_RPBE": [0.0, 0.0, 0.0]}}}, "in_rev-vdW-DF2": {"apart": {"SiI3CH2CHCH2*": "C to 1 Si (×2); I to 1 Pt", "SiI2CH2CHCH2*": "C to 1 Si (×2); Si to 1 Pt; I to 1 Si", "I*": "I to 1 Si"}, "along_the_path": {"before": {"eV_against_the_top_on_the_structures_mesh": -0.32, "parting_Si9–I12_Å": 2.52, "bonded": "C to 1 Si (×2); I to 1 Si"}, "top": {"eV_against_the_top_on_the_structures_mesh": 0.0, "parting_Si9–I12_Å": 3.07, "bonded": "C to 1 Si (×2); I to 1 Pt; I to 1 Si"}, "after": {"eV_against_the_top_on_the_structures_mesh": -0.03, "parting_Si9–I12_Å": 3.6, "bonded": "C to 1 Si (×2); I to 1 Pt; I to 1 Si"}}, "at_the_top": {"bonds_to_the_slab_Å": {"C1–Si(s)": [1.94], "C4–Si(s)": [1.95], "I10–Pt(s)": [2.91], "I12–Si(s)": [2.54]}, "own_bonds_Å": {"C1–C4": 1.57, "C4–C6": 1.54, "C6–Si9": 1.92, "Si9–I10": 2.61, "Si9–I11": 2.52, "Si9–I12": 3.07}, "bader_charge_e": -1.42, "bader_charges_e": {"C1": -0.62, "C4": -0.57, "C6": -0.65, "Si9": 1.3, "I10": -0.23, "I11": -0.42, "I12": -0.34}, "work_function_eV": {"clean": 5.07, "with_it": 4.85}, "d_band_centre_of_the_bonded_atoms_when_clean_eV": -3.52, "moment_of_the_cell_μB": 0.51, "largest_move_of_a_slab_atom_Å": 0.28, "wavenumbers_cm-1": "15i 21 28 41 47 54 61 87 114 136 173 209 229 304 313 367 473 560 642 707 735 865 958 1022 1051 1103 1157 1192 1264 1378 1390 2900 2930 2940 2949 2985", "structure_Å": "C1 0.00 0.00 1.71; H2 0.86 -0.65 1.93; H3 -0.03 0.79 2.48; C4 -1.33 -0.83 1.77; H5 -2.14 -0.15 2.09; C6 -1.20 -2.02 2.75; H7 -0.66 -2.86 2.27; H8 -0.62 -1.72 3.64; Si9 -2.82 -2.72 3.51; I10 -4.78 -2.06 1.92; I11 -3.25 -1.27 5.53; I12 -2.73 -5.57 2.36; Si(s) 0.34 0.80 -0.03; Si(s) -1.80 -1.48 -0.01; Pt(s) -3.84 -2.77 -0.74; Si(s) -3.12 -5.07 -0.10"}}, "notes": ["SiI3CH2CHCH2* is taken as it lands from the gas, with no full bond from its Si to the slab. A form with one may be much lower, and may be the one in which it lands on another face."], "run_times": ["a search for a fragment's poses with the learned potential PET-MAD (108 atoms): 837 s on 16 vCPUs (AMD EPYC).", "a search for a step's saddles with the learned potential PET-MAD (108 atoms): 1,548 s on 16 vCPUs (AMD EPYC).", "rev-vdW-DF2 search for a saddle and its ends in our DFT code, with the learned potential PET-MAD choosing the steps, 2 runs (108 atoms): 840 to 842 s each on 16 vCPUs (AMD EPYC).", "rev-vdW-DF2 relaxation of a slab in our DFT code (96 atoms): 43 s on 16 vCPUs (AMD EPYC).", "rev-vdW-DF2 single point on a slab in our DFT code, with a search for lower electronic states, 3 runs (96 to 108 atoms): 36 to 740 s each on 16 vCPUs (AMD EPYC, Intel Xeon).", "r²SCAN+rVV10 single point on a slab in our DFT code, with a search for lower electronic states, 2 runs (96 to 108 atoms): 139 to 346 s each on 16 vCPUs (AMD EPYC).", "optB88-vdW single point on a slab in our DFT code, with a search for lower electronic states, 2 runs (96 to 108 atoms): 39 to 601 s each on 16 vCPUs (AMD EPYC, Intel Xeon).", "RPBE single point on a slab in our DFT code, with a search for lower electronic states, 2 runs (96 to 108 atoms): 25 to 319 s each on 16 vCPUs (AMD EPYC).", "searches for saddles and their ends with a learned potential, and not DFT (108 atoms): 9 s on one shared H100.", "rev-vdW-DF2 force constants of an adsorbate by finite differences in our DFT code, 2 runs (108 atoms): 714 to 848 s each on 16 vCPUs (AMD EPYC)."]}